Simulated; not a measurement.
{"formula": "Ca2AuAl", "space_group": "P2_1/m", "property": "plasma frequency and Fermi velocity", "method": {"name": "r²SCAN", "program": "The DFT code and BoltzTraP2 26.3.1", "known_error": "In our tests on 28 metals, its plasma frequencies missed the measured ones by 13% in the median and were mostly too high, most of all in the magnets Fe and FeSn, at 1.7 and 2.6 times the measured."}, "notes": ["BoltzTraP2 interpolated the bands from 5301 irreducible k-points. The sums over the Fermi surface are at 300 K, without spin–orbit coupling. The plasma frequency is Drude's, unscreened. All electrons are taken to have one mean free path λ, which isn't calculated. Correlations that make electrons heavier are left out."], "values": {"plasma_frequency_eV": 3.9, "rms_fermi_velocity_1e5_m_per_s": 4.77, "resistivity_times_mean_free_path_1e-16_ohm_m2": 17.5, "lowest_plasma_frequency_eV": 2.28, "highest_plasma_frequency_eV": 5.68, "resistivity_times_mean_free_path_along_best_axis_1e-16_ohm_m2": 9.12, "resistivity_times_mean_free_path_along_worst_axis_1e-16_ohm_m2": 41.3}, "structure": {"cell": {"a": 5.933, "b": 4.336, "c": 8.737, "beta": 106.13}, "sites": [["Ca", "2e", 0.2066, 0.25, 0.4225], ["Ca", "2e", 0.727, 0.25, 0.9319], ["Au", "2e", 0.1631, 0.25, 0.7818], ["Al", "2e", 0.6523, 0.25, 0.2806]], "relaxed_in": "r²SCAN", "starting_structure": "a calculated one from the Alexandria database"}, "ground_state": {"method": "r²SCAN", "program": "dft", "energy_above_hull_meV_per_atom": 61, "magnetic_order": "none"}, "notes_on_the_results": {"notes": ["The plasma frequency is 5.68 eV along b, 2.87 at 18° from [101] and 2.28 at 5° from [10−1], with a root mean square of 3.90. On their own k-mesh, these sums have 0.69 states per eV and atom at the Fermi level.", "The resistivity times λ is 9.12 × 10⁻¹⁶ Ω m² along b, 26.7 at 11° from [101] and 41.3 at 11° from [10−1], with a harmonic mean of 17.5."]}, "run_times": {"this_property": ["r²SCAN single point with band energies, 12 runs (8 atoms, 240 k-points): from 10 s (bands at 104 k-points) to 47 s (bands at 1,767 k-points) on 16 vCPUs (Intel Xeon), summing to 5.0 min.", "BoltzTraP2, band interpolation and Boltzmann transport, 4 runs (8 atoms, 7 bands): from 4 s (104 irreducible k-points) to 25 s (1,943 irreducible k-points) on 4 vCPUs (AMD EPYC), summing to 44 s.", "BoltzTraP2, band interpolation and Boltzmann transport (8 atoms, 7 bands, 5,301 irreducible k-points): 60 s on 32 vCPUs (Intel Xeon).", "Together these used 1.9 vCPU-hours."]}}